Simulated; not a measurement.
{"formula": "CuTiSnS4", "space_group": "Imma", "property": "relaxed structure and formation energy", "method": {"name": "r²SCAN", "program": "dft", "known_error": "On compounds other than oxides and halides in our tests, it missed measured formation enthalpies by 0.06 eV per atom and volumes by 1.6% on average. Its competing phases and elements may have used any of our builds. Put on one zero, their energies agreed within 0.13 meV per atom in nine of ten, but about one magnetic run in fifty ended in another state."}, "notes": ["A learned potential took the relaxation's first steps, and DFT finished it. No distortion of lower symmetry was looked for, except any that an order of spins or orbitals brings, so the crystal may be unstable against one.", "The values with spin–orbit coupling rest on a further run, with no atom moved and the spins started along c. All the others leave it out.", "The hull is built from a list of measured and predicted phases of these elements, in the same method. Most of those were relaxed by a learned potential and then loosely by DFT, which in a few left the potential's cell as it was.", "In our tests the cohesive energies of 22 transition metals missed by 0.4 eV per atom on average, and a compound carries its elements' errors in proportion.", "A label such as S1 counts that element's sites, in the structure's order.", "Our list of phases has no other structure of this formula, so none was compared.", "The relaxed crystal is itself among the listed phases, one from the Materials Project.", "Without a U, r²SCAN can turn an insulating sulfide or selenide with moments into a metal, as r²SCAN did GaV₄S₈ in our tests, though most such metals had no gap in HSE06 either."], "caution": "Some of these results are doubtful; see the notes after them.", "structure": {"cell": {"a": 7.121, "b": 7.367, "c": 10.431}, "sites": [["Cu", "4e", 0, 0.25, 0.6298], ["Ti", "4c", 0.25, 0.25, 0.25], ["Sn", "4a", 0, 0, 0], ["S", "8h", 0, 0.0141, 0.2491], ["S", "8i", 0.2427, 0.25, 0.4842]], "relaxed_in": "r²SCAN", "before_relaxation": {"source": "a calculated one from the Materials Project", "space_group": "Imma", "cell": {"a": 7.157, "b": 7.465, "c": 10.395}, "sites": [["Cu", "4e", 0, 0.25, 0.6301], ["Ti", "4c", 0.25, 0.25, 0.25], ["Sn", "4a", 0, 0, 0], ["S", "8h", 0, 0.0179, 0.2527], ["S", "8i", 0.2439, 0.25, 0.4843]]}}, "values": {"formation_energy_eV_per_atom": -0.894, "energy_above_hull_meV_per_atom": 21, "cohesive_energy_eV_per_atom": 4.27, "band_gap_eV": 0.0, "states_at_fermi_level_per_eV_per_atom": 0.28, "unenhanced_sommerfeld_coefficient_mJ_per_K2_per_mol_of_atoms": 0.67, "density_g_per_cm3": 4.35, "volume_Å3_per_atom": 19.54, "magnetic_order": "antiferromagnetic", "kind_of_order_is_decided_in_this_method": true, "net_moment_μB_per_formula_unit": 0.0, "formation_energy_with_spin_orbit_eV_per_atom": -0.891, "band_gap_with_spin_orbit_eV": 0.0, "states_at_fermi_level_with_spin_orbit_per_eV_per_atom": 0.29, "dimensions_of_bonding": 3, "is_polar": false, "nearest_neighbours_Å": {"Cu–S": 2.3, "Ti–S": 2.44, "Sn–S": 2.6}, "neighbours": {"Cu": "4 S (2 at 2.30 and 2 at 2.32 Å) [CuS₄ tetrahedron, angles 97 to 114°]", "Ti": "6 S (2 at 2.44 and 4 at 2.49 Å) [TiS₆ octahedron]", "Sn": "6 S at 2.60 Å [SnS₆ octahedron, angles 85 to 95°]", "S1": "1 Cu at 2.32 Å, 2 Ti at 2.49 Å and 1 Sn at 2.60 Å", "S2": "1 Cu at 2.30 Å, 1 Ti at 2.44 Å and 2 Sn at 2.60 Å"}, "shortest_distances_of_other_pairs_Å": {"Ti–Ti": 3.56, "Ti–Sn": 3.66, "Sn–Sn": 3.68}, "lowest_mixture_of_other_formulas": [{"formula": "CuTi2S4", "space_group": "Fd-3m", "share_of_atoms": 0.5, "formation_energy_eV_per_atom": -1.359, "structure_is_from": "the Materials Project"}, {"formula": "Sn2S3", "space_group": "Pnma", "share_of_atoms": 0.238, "formation_energy_eV_per_atom": -0.491, "structure_is_from": "the Materials Project"}, {"formula": "Cu3SnS4", "space_group": "I-42m", "share_of_atoms": 0.191, "formation_energy_eV_per_atom": -0.435, "structure_is_from": "Alexandria"}, {"formula": "SnS2", "space_group": "P-3m1", "share_of_atoms": 0.071, "formation_energy_eV_per_atom": -0.492, "structure_is_from": "the Materials Project"}], "energy_above_that_mixture_meV_per_atom": 21}, "notes_on_the_results": {"notes": ["The states at the Fermi level are averaged over about 0.1 eV. Its bands overlap so little that this average may be what gives it most of them, so they and the Sommerfeld coefficient are only rough.", "Through its 4 S, Cu shares corners with 6 Ti and 6 Sn. Through its 6 S, Ti shares edges with 2 Ti and 4 Sn, and corners with 6 Cu. Through its 6 S, Sn shares edges with 4 Ti and 2 Sn, and corners with 6 Cu.", "The formation energy is relative to fcc Cu, ω-Ti (lower in r²SCAN than its usual form), grey Sn and orthorhombic S₈.", "DFT often gives a metal weak moments that the real one lacks, so this one's may not be real.", "It has no gap, as the valence and conduction bands overlap, by at least 0.14 eV.", "With spin–orbit coupling it has no gap, as the valence and conduction bands overlap by at least 0.14 eV. Without it there is none, as they overlap by at least 0.14 eV. The two overlaps come from different k-points, so a change in them needn't all be the coupling's."]}, "run_times": {"relaxation_and_ground_state": ["The learned potential PET-MAD, first guess at the structure, which DFT may not use (14 atoms): 9 s on 4 vCPUs (AMD EPYC).", "r²SCAN single point, 2 runs (14 atoms): 13 s (45 k-points, spin-polarised) and 15 s (192 k-points, light settings) on 4 vCPUs (AMD EPYC).", "r²SCAN single point, 12 runs (spin-polarised): from 11 s (14 atoms, 192 k-points, light settings) to 70 s (28 atoms, 96 k-points, light settings) on 16 vCPUs (AMD EPYC), summing to 5.5 min.", "r²SCAN relaxation (14 atoms, 144 k-points, spin-polarised, 5 steps): 16 s on 16 vCPUs (AMD EPYC).", "r²SCAN single point, 2 runs (spin-polarised, light settings): 1.9 min (28 atoms, 108 k-points) and 13 min (56 atoms, 60 k-points) on 16 vCPUs (AMD EPYC).", "r²SCAN single point with band energies, 3 runs (28 atoms, 192 k-points, spin-polarised): from 66 s (bands at 22 k-points) to 94 s (bands at 107 k-points) on 16 vCPUs (AMD EPYC), summing to 4.1 min.", "r²SCAN single point with density of states (28 atoms, 32 k-points, 256-point k-mesh for the density of states, spin-polarised): 49 s on 16 vCPUs (AMD EPYC).", "r²SCAN+SOC single point with density of states (28 atoms, 32 k-points, 256-point k-mesh for the density of states): 1.7 min on 16 vCPUs (AMD EPYC).", "r²SCAN+SOC single point with band energies (28 atoms, 32 k-points, bands at 15 k-points): 63 s on 16 vCPUs (AMD EPYC).", "Together these used 7.5 vCPU-hours."]}}